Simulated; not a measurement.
{"property": "XPS core-level shifts at a defect", "host": "wurtzite AlN", "formula": "AlN", "space_group": "P6_3mc", "defect": "Mg on a site of Al next to a vacancy of N", "symbol": "Mg_Al–v_N(0)", "charge": 0, "series": ["Core-level shifts of Mg in wurtzite AlN", "Core-level shifts of the host's atoms around a guest on a site of Al next to a vacancy of N in wurtzite AlN"], "method": "Every value is calculated by DFT, and not measured, in the plane-wave PAW program VASP 6.6.1. The cell has 160 sites, on a lattice from r²SCAN in our DFT code, with one mean-value k-point, a cutoff of 410 eV and the PAW files Al_GW, Mg_GW and N. The start is the lowest state of this charge in an earlier search of many sites, shapes and spins, in r²SCAN and HSE06. Its relaxation is in the meta-GGA r²SCAN, as a closed shell. That state's bonds, charges and core levels are used to choose at most three atoms, within 5.5 Å of the defect. On that structure, r²SCAN, the screened hybrid HSE06 and the GGA PBEsol give each one's binding energy as the difference of two total energies (ΔSCF), without and with a whole core hole. Its electron leaves the cell, the valence electrons relax, and the atoms and the other core electrons are held. The hole has no spin, and there is no spin–orbit coupling. Such an energy holds a constant of the PAW file, so only its shift is given, from a reference in the same supercell. Our own code aligns each cell with the perfect one by its far atoms' core levels, and takes out the potential of a charged defect's images, as Kumagai and Oba's point charges (Phys. Rev. B 89, 195205) in the crystal's calculated static permittivity. Bader charges are from critic2, with the smooth valence density summed in the whole density's basins, so they can differ from all-electron ones. The warm-ups start from neutral atoms' density, which in a charged cell draws a harmless warning from VASP's mixer (BRMIX).", "definitions": "A positive shift is to a higher binding energy. It's that between two peaks of one sample, with one Fermi level, in the limit of few defects. A defect that moves the Fermi level also moves all the peaks together, which isn't counted. A charged defect's own potential is counted, with no screening by free carriers or by a nearby defect of the other sign. The initial-state part is from the Kohn–Sham core level in the ground state, and the screening part is the rest, which is negative where the electrons screen the hole better than at the reference. The final state is the one that an SCF with a closed shell reached, and there are no satellites, widths or intensities. Few atoms lie beside a dilute defect, so a shift doesn't show that its peak could be seen. A small v is a vacancy.", "lab_check": "This method missed its lab check, whose mark was a mean miss of 25%. On 36 shifts of a host's atom with one or two known bonds changed, r²SCAN's mean miss was 0.63 eV, or 56% of the measured shifts' mean size (59% in HSE06 and 52% in PBEsol). Of the 34 that were measured at 0.3 eV or more, it gave 33 the right sign and 1 almost no shift, but it gave the smaller shift of Si–H in silicon the wrong sign. All are lines of O, C, Si, Ge or As, so no metal's line was checked, and none was measured at a lone defect in a bulk crystal. They are of the same bond at a surface, at an interface or in a film, where its strain, screening and charge differ. Our shift was too large in 13 of the 14 where our defect was charged (mostly O–H), and too small in 15 of the 22 where it was neutral. On 6 shifts between two forms of a guest, mostly in heavily doped or implanted samples, r²SCAN's mean miss was 2.55 eV (89%), with every sign right. Most of that miss is from two shifts in SiO₂ between forms of opposite charge, which it made about 2.5 times too large.", "known_error": "In our tests in r²SCAN, a cell about twice as large moved 35 shifts at 16 charged defects by a mean 0.02 eV (1.5% of their mean size) and at most 0.08, and 12 shifts at 6 neutral ones by a mean 0.04 eV (6%) and at most 0.15, at a deep defect in silicon. A cutoff of 600 eV with harder PAW files for the light elements moved 20 shifts by a mean 0.01 eV (0.7%). Like atoms' core levels in the perfect cells differ by up to 0.04 eV, and mostly by under 0.01, so a shift of under 0.1 eV means little. Searching 61 defects again, with three times the random moves, found a lower state at 7 of their 183 stable charges (4%).", "notes": ["Any electrons in the empty site are counted in its neighbours' Bader charges, and can be shared out unevenly among like atoms, so only their sum is reliable.", "In our test on one pair of gas molecules, the frozen core of this PAW file for Mg made the Mg 2p shift 13% larger than all-electron ΔSCF's in PySCF.", "In our tests on a few gas molecules, the frozen core of this PAW file for Al put two Al 2p shifts a mean 0.15 eV (12%) off all-electron ΔSCF's in PySCF."], "lines": [{"line": "Mg 2p", "atom": "Mg1", "which": "the defect's own Mg", "neighbours_in_r²SCAN": "3 N at 2.01 to 2.03 Å", "Bader_charge_in_r²SCAN_e": 1.58, "against": "the line of Mg_Al(-1) in the same crystal", "shift_eV": {"r²SCAN": 1.0, "HSE06": 1.03, "PBEsol": 0.97}, "agreement_between_methods": "The three methods agree on the sign. They span 0.06 eV, or 6% of their mean size.", "parts_in_r²SCAN_eV": {"initial_state": 1.2, "screening": -0.2}, "alignment_and_images_included_in_r²SCAN_eV": 0.38, "reference_sites_in_r²SCAN": [{"neighbours": "4 N at 2.02 to 2.05 Å", "Bader_charge_e": 1.61}]}, {"line": "N 1s", "atom": "N6", "which": "the N whose bonds the defect changes most, or one of several such, which is on or near a site of its own, 2.0 Å from the nearest part of the defect", "neighbours_in_r²SCAN": "3 Al at 1.84 to 1.85 Å and 1 Mg at 2.01 Å", "Bader_charge_in_r²SCAN_e": -2.37, "against": "the line of N in the perfect crystal", "shift_eV": {"r²SCAN": -0.71, "HSE06": -0.72, "PBEsol": -0.67}, "agreement_between_methods": "The three methods agree on the sign. They span 0.05 eV, or 7% of their mean size.", "parts_in_r²SCAN_eV": {"initial_state": -0.66, "screening": -0.05}, "alignment_and_images_included_in_r²SCAN_eV": -0.05, "reference_sites_in_r²SCAN": [{"neighbours": "4 Al at 1.89 to 1.90 Å", "Bader_charge_e": -2.4}]}, {"line": "Al 2p", "atom": "Al2", "which": "the Al whose bonds the defect changes most, or one of several such, which is on or near a site of its own, 1.9 Å from the nearest part of the defect", "neighbours_in_r²SCAN": "3 N at 1.87 to 1.89 Å", "Bader_charge_in_r²SCAN_e": 1.78, "against": "the line of Al in the perfect crystal", "shift_eV": {"r²SCAN": 0.19, "HSE06": 0.27, "PBEsol": 0.22}, "agreement_between_methods": "The three methods agree on the sign. They span 0.08 eV, or 35% of their mean size.", "parts_in_r²SCAN_eV": {"initial_state": 0.61, "screening": -0.42}, "alignment_and_images_included_in_r²SCAN_eV": -0.05, "reference_sites_in_r²SCAN": [{"neighbours": "4 N at 1.89 to 1.90 Å", "Bader_charge_e": 2.4}]}], "structure_in_r²SCAN": {"shape": "One Mg lies on a 4-fold site of Al, with 3 N at 2.01 to 2.03 Å. A 4-fold site of N is empty, 1.89 Å from the Mg.", "largest_force_eV_per_Å": 0.02, "triplet_above_the_closed_shell_at_this_structure_and_k_point_eV": 3.24, "nearest_and_most_shifted_atoms": {"columns": "atom, x, y and z (Å from the defect's middle), Bader charge (e), and initial-state shift (eV; Al 2p, Mg 2p and N 1s) from its own site in the perfect crystal, or for one of the defect's own atoms from its reference", "rows": ["Mg1 -0.779 0.450 0.286 +1.58 +1.20", "Al2 2.358 0.446 0.301 +1.78 +0.61", "Al3 0.795 -2.268 0.300 +1.80 +0.63", "Al4 0.792 -0.458 -2.245 +1.99 +0.62", "N5 -2.426 -0.518 -0.324 -2.37 -0.65", "N6 -0.766 2.361 -0.324 -2.37 -0.66", "N7 -0.764 0.440 2.318 -2.37 -0.53", "N8 -0.770 0.445 -2.740 -2.41 +0.28", "N9 0.783 -2.233 2.187 -2.40 +0.21", "N10 2.324 0.439 2.189 -2.40 +0.21", "Al11 -2.351 -0.464 -2.174 +2.40 -0.17", "Al12 -0.774 2.270 -2.174 +2.40 -0.17", "N13 2.338 0.446 -2.770 -2.40 +0.26", "N14 0.782 -2.251 -2.770 -2.40 +0.27", "Al15 -0.773 2.235 2.802 +2.40 -0.20", "Al16 -2.322 -0.448 2.801 +2.40 -0.20"]}, "references": {"Mg_Al(-1)": "One Mg lies on a 4-fold site of Al, with 4 N at 2.02 to 2.05 Å."}, "primitive_cell_Å": ["3.1071 0.0000 0.0000", "-1.5536 2.6908 0.0000", "0.0000 0.0000 4.9789"], "supercell_matrix": [[-4, 0, 0], [1, -2, 2], [2, 5, 0]], "nearest_image_Å": 12.4}, "run_times": ["r²SCAN relaxation in VASP, with core levels and a triplet's single point, 2 runs (159 to 160 atoms): 331 to 474 s each on 16 vCPUs (AMD EPYC).", "r²SCAN relaxation of the perfect cell in VASP, with core levels (160 atoms): 205 s on 16 vCPUs (AMD EPYC).", "r²SCAN single point in VASP, and its Bader charges in critic2, 3 runs (159 to 160 atoms): 176 to 282 s each on 16 vCPUs (AMD EPYC, Intel Xeon).", "r²SCAN single points without a core hole and with each, in VASP, from a semilocal warm-up, 4 runs (159 to 160 atoms): 252 to 1,331 s each on 16 vCPUs (AMD EPYC).", "HSE06 single point without a core hole, in VASP, from a semilocal warm-up, 3 runs (159 to 160 atoms): 527 to 627 s each on 16 vCPUs (AMD EPYC, Intel Xeon).", "HSE06 single point with a core hole, in VASP, from a semilocal warm-up, 6 runs (159 to 160 atoms): 383 to 735 s each on 16 vCPUs (AMD EPYC).", "PBEsol single points without a core hole and with each, in VASP, from a semilocal warm-up, 4 runs (159 to 160 atoms): 89 to 414 s each on 16 vCPUs (AMD EPYC, Intel Xeon).", "PBEsol single point without a core hole, in VASP, from a semilocal warm-up (160 atoms): 59 s on 16 vCPUs (Intel Xeon)."]}